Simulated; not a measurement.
{"formula": "SrDyIO6", "space_group": "P-31c", "property": "effective masses", "method": {"name": "r²SCAN without spin–orbit coupling or phonons, as the bare bands' conductivity masses, averaged over each edge's carriers at 300 K", "program": "Our DFT code and BoltzTraP2 26.3.1"}, "notes": ["A carrier's mass is the harmonic mean over directions.", "The distance to the next band is the least at one k-point, among the states within 0.1 eV of the edge.", "Real 4f levels, which are left out, can lie within the gap, and then take the place of a band edge.", "The remaining notes are on the crystal's structure and ground state.", "Dy is calculated as trivalent, with its 4f electrons held in the core, so their moment and levels are left out. Its PAW file is pslibrary's, regenerated with an added f projector that was set by agreement with VASP.", "The gap in r²SCAN is usually too narrow, but the 4f levels that are left out, above all Pr's and Tb's, can really lie inside a wide gap, and make the real one narrower still.", "The ground state's values with spin–orbit coupling are our DFT code's without it, plus the changes that VASP finds in r²SCAN, since our DFT code can't add it with our PAW files that hold 4f electrons in the core."], "caution": "Some of these results are doubtful; see the notes after them.", "values": {"electron_mass_mₑ": 0.71, "electron_masses_by_direction_mₑ": {"in the ab plane": 0.64, "along c": 0.9}, "electron_density_of_states_mass_mₑ": 0.69, "effective_density_of_conduction_states_at_300_K_per_cm3": 1.4e+19, "conduction_bottom_at": "Γ", "distance_to_the_next_conduction_band_eV": 0.37, "hole_mass_mₑ": 6.0, "hole_masses_by_direction_mₑ": {"in the ab plane": 5.0, "along c": 10}, "hole_density_of_states_mass_mₑ": 9.1, "effective_density_of_valence_states_at_300_K_per_cm3": 6.9e+20, "valence_top_at": "M", "distance_to_the_next_valence_band_eV": 0.0}, "structure": {"cell": {"a": 5.609, "c": 10.102}, "sites": [["Sr", "2b", 0, 0, 0], ["Dy", "2c", "1/3", "2/3", 0.25], ["I", "2d", "2/3", "1/3", 0.25], ["O", "12i", 0.0503, 0.3967, 0.6442]], "relaxed_in": "r²SCAN", "starting_structure": "a calculated one from the Alexandria database"}, "ground_state": {"method": "r²SCAN", "program": "our DFT code", "energy_above_hull_meV_per_atom": 0, "magnetic_order_without_4f_moments": "none"}, "notes_on_the_results": {"on_the_method": {"known_error": "We have no test on bands as narrow as its holes', whose masses depend strongly on the functional, and whose real carriers often hop as small polarons."}}, "run_times": {"this_property": ["Our DFT code, r²SCAN single point with band energies (18 atoms, 48 k-points, bands at 35 k-points): 25 s on 4 vCPUs (Intel Xeon).", "Our DFT code, r²SCAN single point with band energies, 4 runs (18 atoms, 48 k-points): from 14 s (bands at 210 k-points) to 23 s (bands at 320 k-points) on 16 vCPUs (Intel Xeon), summing to 70 s.", "BoltzTraP2, band interpolation and Boltzmann transport (18 atoms, 8 bands, 318 irreducible k-points): 5 s on 4 vCPUs (AMD EPYC).", "Together these used 21 vCPU-minutes."]}}